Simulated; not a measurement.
{"formula": "Ba4SnTe5", "space_group": "I4", "property": "Mössbauer parameters", "of": {"nucleus": "119Sn"}, "method": {"name": "r²SCAN+rVV10", "program": "dft", "known_error": "In our tests its isomer shifts missed 27 measured ones by 0.12 mm/s on average, and its splittings were typically a quarter off, and too large for tin(II)."}, "notes": ["The parameters are for atoms at rest. Velocities are for the γ ray of 23.87 keV. The splitting has the sign of eQVzz, for the excited level's tabulated quadrupole moment Q of −132 mb (Stone, IAEA, INDC(NDS)-0833, 2021).", "The isomer shift is against CaSnO₃ or SnO₂, from the density at the nucleus by a straight line that is fitted to the measured shifts of 27 sites. How well it ranks similar crystals hasn't been tested.", "Spin–orbit coupling is left out, which can move the gradients at and beside Sn and Te. In our tests it moved some heavy elements' by next to nothing, and Bi's in Bi₂Se₃ by over half.", "The remaining notes are on the crystal's structure and ground state.", "The gap in r²SCAN+rVV10 is typically 20 to 30% too narrow, by our tests.", "With spin–orbit coupling a gap in r²SCAN+rVV10 is usually too narrow, so it needn't be nearer the real one than the gap without."], "values": {"sites": {"Sn": {"isomer_shift_mm_per_s": 3.67, "quadrupole_splitting_mm_per_s": 0.9, "Vzz_1e21_V_per_m2": -10.8, "asymmetry": 0, "Vzz_axis": "along c (towards a neighbouring Te)"}}}, "structure": {"cell": {"a": 10.909, "c": 6.965}, "sites": [["Ba", "8c", 0.098, 0.2999, 0], ["Sn", "2a", 0, 0, 0.471], ["Te", "2a", 0, 0, 0.0463], ["Te", "8c", 0.0964, 0.2888, 0.4989]], "relaxed_in": "r²SCAN+rVV10", "starting_structure": "a calculated one from the Alexandria database"}, "ground_state": {"method": "r²SCAN+rVV10", "program": "dft", "energy_above_hull_meV_per_atom": 34, "magnetic_order": "none"}, "notes_on_the_results": {"notes": ["By Löwdin's projections, Sn's valence shell holds 1.91 s and 1.78 p electrons, of which the p orbital along the axis of Vzz holds 0.64 electrons, and the two across it 0.57 each on average. These counts move charge from anions to cations, so they compare only between sites with like neighbours, and to about 0.03 electron. In our tests an imbalance of under 0.2 electron followed the gradient poorly. In a few test crystals an s electron was worth about +3.6 mm/s of shift, and a p electron −0.4."]}, "run_times": {"this_property": ["r²SCAN+rVV10 single point with electric field gradients (10 atoms, 96 k-points): 36 s on 4 vCPUs (AMD EPYC).", "r²SCAN+rVV10 single point (10 atoms, 96 k-points): 44 s on 4 vCPUs (AMD EPYC).", "Together these used 5.3 vCPU-minutes."]}}